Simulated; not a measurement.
{"formula": "Ta3N5", "space_group": "Cmcm", "property": "a dopant's or impurity's charge states, levels and formation energy", "of": {"defect": "Cr on Ta's site", "site": ["Ta", "8f", 0, 0.1334, 0.56]}, "series": ["Guests on Ta's site in Ta3N5 (Cmcm)", "Cr on Ta's site in different crystals"], "results": {"r²SCAN": {"method": {"name": "r²SCAN supercell at one k-point, searched from several starting structures in PBEsol, corrected for its size, and set against HSE06's band edges, with the energies of the states that are stable or nearly so from a larger supercell of 160 atoms", "program": "VASP 6.6.1 for the supercells and the alignment of the band edges, and our DFT code for the host's permittivities, gap in HSE06 and competing phases, with our own scripts for the search, the relaxations and the size correction", "known_error": "As it's run here, against 45 measured levels of 3d metals on a site (19 in Si or Ge), this method was 0.21 eV off on average, or 17% of the gap (101% at worst), and mostly too high, where guessing mid-gap is 24% off. Any that it didn't find in the gap (8) count as at its edge. That missed our pass mark, since it often mistook the change from one guest to another. As it's run here, 30 levels of 3d metals were 0.19 eV from measured ones on average, or 22% of their mean depth, and mostly too high. Any that it didn't find in the gap (1) count as at its edge. The tests of the method as it's run here weren't blind: the calculation, and our rules for which values count, were refined after results on those cases had been seen, though nothing was fitted to them. With earlier builds and no larger supercell, a blind test passed our mark on 28 levels of Ti to Cu, nearly all in tetrahedral semiconductors, whose depths were 0.18 eV from measured ones on average (21% of the mean depth), though both in gaps of over 3.5 eV were 0.8 eV too high. Formation energies were checked only for 8 interstitial 3d metals in Si, and were 0.43 eV (16%) from measured ones on average, and mostly too low.", "formation_energies": "They are VASP's, all raised by 0.09 eV, which is our DFT code's difference from it on single points at a charge of −1, each with its own elements. That is because VASP's PAW files here are lighter."}, "values": {"host_band_gap_in_HSE06_eV": 2.27, "stable_charges": [1, 0, -1, -2], "transition_levels": [{"charges": "+1/0", "above_valence_band_eV": 0.77, "below_conduction_band_eV": 1.5}, {"charges": "0/-1", "above_valence_band_eV": 0.99, "below_conduction_band_eV": 1.28}, {"charges": "-1/-2", "above_valence_band_eV": 1.29, "below_conduction_band_eV": 0.98}], "formation_energy_with_fermi_level_at_valence_band_top_eV": {"+1": 2.0, "0": 2.77, "-1": 3.75, "-2": 5.05}, "formation_energy_with_fermi_level_in_mid_gap_eV": 2.62, "growth_for_these_energies": {"chemical_potentials_from_elements_at_0_K_eV": {"Cr": -0.77, "Ta": -1.74}, "in_equilibrium_with": ["solid CrN from the Materials Project", "solid Ta₃N₄ (structure from our own calculations)"]}, "unpaired_electrons": {"+1": 0, "0": 1, "-1": 2, "-2": 3}}, "bader_charges": {"method": "Bader's partition of r²SCAN's density in our DFT code, on VASP's structures and spins, in units of e. They are usually much smaller than formal charges.", "by_the_cell's_charge": {"+1": {"guest": 1.91, "atom_that_it_replaces": 2.69, "nearest_neighbours": [{"element": "N", "count": 4, "mean_charge": -1.36, "in_the_perfect_crystal": -1.61}]}, "0": {"guest": 1.86, "atom_that_it_replaces": 2.69, "nearest_neighbours": [{"element": "N", "count": 4, "mean_charge": -1.44, "in_the_perfect_crystal": -1.61}]}, "−1": {"guest": 1.81, "atom_that_it_replaces": 2.69, "nearest_neighbours": [{"element": "N", "count": 5, "mean_charge": -1.53, "in_the_perfect_crystal": -1.62}]}, "−2": {"guest": 1.67, "atom_that_it_replaces": 2.69, "nearest_neighbours": [{"element": "N", "count": 6, "mean_charge": -1.58, "in_the_perfect_crystal": -1.63}]}}}, "second_code": {"method": "Our DFT code repeated the stable states in r²SCAN as single points on VASP's structures and spins, with its own PAW files and its own energies of the elements. It then searched each for a lower electronic state, with the spin free and the atoms held. The structures, the band edges, any change in a larger supercell and any hydrogen-like estimate are taken from the first calculation, so those aren't checked.", "levels_above_valence_band": {"(+1/0)": {"VASP_eV": 0.77, "dft_eV": 0.77, "difference_as_percent_of_the_gap": -0.1}, "(0/−1)": {"VASP_eV": 0.99, "dft_eV": 0.98, "difference_as_percent_of_the_gap": -0.2}, "(−1/−2)": {"VASP_eV": 1.29, "dft_eV": 1.27, "difference_as_percent_of_the_gap": -0.9}}, "formation_energy_from_the_elements_in_mid_gap": {"VASP_eV": 3.51, "dft_eV": 3.6, "difference_as_percent": 2.5}, "search_by_charge": {"+1": "It found no state more than 0.05 eV lower.", "0": "It found no state more than 0.05 eV lower.", "−1": "It found no state more than 0.05 eV lower.", "−2": "It found no state more than 0.05 eV lower."}}, "g0w0": {"method": "Our DFT code ran G₀W₀ from r²SCAN, without spin–orbit coupling, on the host's own cell, with a k-mesh of 4×4×2, and on the defect's closed shells, with the supercell's 80 sites and one k-point. A closed shell's quasiparticle gives the level with the atoms held, and our own code corrects that for the cell's size, taking its charge as a point. VASP's energy of the relaxation that follows is added where an electron leaves, and subtracted where one arrives. A level that takes several electrons at once is the mean of its steps. These levels weren't converged in the cell's size or checked against measurements, and a d or f level can depend strongly on the functional from which G₀W₀ starts.", "host's_gap_eV": 2.08, "levels": {"(+1/0)": {"r²SCAN's_level_as_percent_of_HSE06's_gap": 34, "G₀W₀'s_level_above_its_valence_band_eV": 0.72, "as_percent_of_its_gap": 35, "steps": [{"from_charge": 1, "to_charge": 0, "G₀W₀'s_level_with_the_atoms_held_eV": 1.39, "r²SCAN's_relaxation_energy_eV": 0.62, "change_in_a_larger_supercell_eV": -0.04}]}}}}, "HSE06": {"method": {"name": "HSE06 supercell at one k-point, with the atoms relaxed from where r²SCAN left them after a search in PBEsol, and also from where the other hybrid did, and corrected for its size, with r²SCAN's changes of energy in a larger supercell of 160 atoms", "program": "Our DFT code, after the semilocal runs in VASP 6.6.1, with our own scripts for the search, the relaxations and the size correction", "known_error": "As it's run here, against 45 measured levels of 3d metals on a site (19 in Si or Ge), this method was 0.18 eV off on average, or 16% of the gap (101% at worst), where guessing mid-gap is 24% off. Any that it didn't find in the gap (7) count as at its edge. That missed our pass mark, since it often mistook the change from one guest to another. As it's run here, 30 levels of 3d metals were 0.18 eV from measured ones on average, or 21% of their mean depth. Any that it didn't find in the gap (5) count as at its edge. The tests of the method as it's run here weren't blind: the calculation, and our rules for which values count, were refined after results on those cases had been seen, though nothing was fitted to them."}, "values": {"host_band_gap_eV": 2.27, "stable_charges": [1, 0, -1, -2], "transition_levels": [{"charges": "+1/0", "above_valence_band_eV": 0.37, "below_conduction_band_eV": 1.9}, {"charges": "0/-1", "above_valence_band_eV": 0.69, "below_conduction_band_eV": 1.58}, {"charges": "-1/-2", "above_valence_band_eV": 1.0, "below_conduction_band_eV": 1.27}], "capture_of_a_carrier": {"charge_before": -1, "captures": "electron", "zero_phonon_line_eV": 1.27, "relaxation_energy_eV": 0.73, "mean_phonon_energy_meV": 73, "huang_rhys_factor": 10.0, "classical_barrier_to_nonradiative_capture_eV": 0.1, "emission_peak_if_radiative_eV": null, "emission_width_at_300_K_eV": null}}}, "DD-RSH-CAM": {"method": {"name": "DD-RSH-CAM supercell at one k-point, with the atoms relaxed from where r²SCAN left them after a search in PBEsol, and also from where the other hybrid did, and corrected for its size, with r²SCAN's changes of energy in a larger supercell of 160 atoms", "program": "Our DFT code, after the semilocal runs in VASP 6.6.1, with our own scripts for the search, the relaxations and the size correction", "known_error": "As it's run here, against 42 measured levels of 3d metals on a site (19 in Si or Ge), this method was 0.23 eV off on average, or 19% of the gap (89% at worst), where guessing mid-gap is 24% off. Any that it didn't find in the gap (7) count as at its edge. That missed our pass mark, since it often mistook the change from one guest to another. It gave no value for 3 more. As it's run here, 27 levels of 3d metals were 0.44 eV from measured ones on average, or 51% of their mean depth. We count that as a miss. Any that it didn't find in the gap (7) count as at its edge. It gave no value for 3 more, which may be the harder ones. The tests of the method as it's run here weren't blind: the calculation, and our rules for which values count, were refined after results on those cases had been seen, though nothing was fitted to them."}, "values": {"host_band_gap_eV": 2.31, "stable_charges": [1, 0, -1, -2], "transition_levels": [{"charges": "+1/0", "above_valence_band_eV": 0.19, "below_conduction_band_eV": 2.12}, {"charges": "0/-1", "above_valence_band_eV": 0.44, "below_conduction_band_eV": 1.87}, {"charges": "-1/-2", "above_valence_band_eV": 0.6, "below_conduction_band_eV": 1.71}], "capture_of_a_carrier": {"charge_before": -1, "captures": "electron", "zero_phonon_line_eV": 1.71, "relaxation_energy_eV": 0.79, "mean_phonon_energy_meV": 76, "huang_rhys_factor": 10.4, "classical_barrier_to_nonradiative_capture_eV": 0.27, "emission_peak_if_radiative_eV": 0.92, "emission_width_at_300_K_eV": 0.61}}}}, "formation_energy_from_the_elements_in_mid_gap": {"about": "The guest comes from its element at 0 K, and any atom that it replaces returns to its own, so no compound limits their chemical potentials. The Fermi level is in the middle of HSE06's gap, and each method has its own lowest charge there. The elements have r²SCAN's structures and magnetic orders in each method, but for weak moments and moves worth under 0.05 eV, and any change that r²SCAN found in a larger supercell is added in each. Unless it's noted otherwise, the r²SCAN and rev-vdW-DF2 values are VASP's, shifted by our DFT code's difference from it on single points in r²SCAN. The HSE06 value comes from the same code and supercells as its levels, with no dispersion forces. The rev-vdW-DF2 value comes from single points in VASP on r²SCAN's structures and spins, at each charge within 0.5 eV of the lowest in r²SCAN. HSE06's and rev-vdW-DF2's formation energies haven't been checked against measurements. The charge in mid-gap is −1 in r²SCAN, −2 in HSE06, 0 in rev-vdW-DF2. HSE06's value rests on elemental Cr and Ta, and a hybrid is poorly suited to a magnetic metal.", "r²SCAN": {"program": "VASP, shifted towards our DFT code", "charge": -1, "energy_eV": 3.6}, "HSE06": {"program": "our DFT code", "charge": -2, "energy_eV": 3.8, "by_charge_with_fermi_level_at_valence_band_top_eV": {"+1": 4.01, "0": 4.38, "−1": 5.07, "−2": 6.07}}, "rev-vdW-DF2": {"program": "VASP, shifted towards our DFT code", "charge": 0, "energy_eV": 3.28}, "agreement": {"on_the_sign": "they agree", "spread_eV": 0.52, "spread_as_percent_of_the_mean_size": 15}}, "explaining_quantities": {"about": "These are for the first supercell, and the charges that came out stable, except those whose energy is only an estimate. Each functional relaxes from the last one's structure, and stops once it's predicted to gain under 8 meV more (16 in r²SCAN, after its first step), so distances may be a few hundredths of an Å off its own minimum, or still the last one's. One k-point can split bonds that should be equal, by as much as 6% for a soft centre in a narrow gap, and so a splitting of that size doesn't show a real distortion. A guest's move off its site may be false too. Orbitals are Kohn–Sham ones at the supercell's one k-point, which misses the band edges, and count from that functional's own valence-band top with no correction for the cell's charge, so they aren't transition levels. The nearest atoms needn't all be bonded.", "host_band_edges_on_r²SCAN's_structure_with_the_mean_potentials_aligned": {"r²SCAN": {"valence_band_top_eV": 0.0, "conduction_band_bottom_eV": 1.58}, "HSE06": {"valence_band_top_eV": -0.42, "conduction_band_bottom_eV": 1.85}}, "host_static_permittivity_in_r²SCAN_principal_values": [33.6, 38.1, 57.0], "r²SCAN": {"moments_and_shares": "within VASP's atomic spheres", "nearest_atoms_of_the_replaced_atom_Å": {"N": [1.95, 2.03, 2.04, 2.04, 2.23, 2.26]}, "by_charge": {"+1": {"nearest_atoms_Å": {"N": [1.66, 1.76, 1.94, 1.96, 2.44, 2.47]}, "guest_off_its_site_Å": 0.19, "largest_move_of_a_host_atom_Å": 0.21, "the_cell's_moment_μB": 0, "highest_filled_orbital": {"eV": -0.22, "percent_on_the_guest": 1}, "lowest_empty_orbital": {"eV": 0.99, "percent_on_the_guest": 63}}, "0": {"no_atom_moved_in_this_functional": true, "nearest_atoms_Å": {"N": [1.67, 1.96, 1.98, 2.0, 2.18, 2.49]}, "guest_off_its_site_Å": 0.15, "largest_move_of_a_host_atom_Å": 0.18, "the_cell's_moment_μB": 1, "moment_on_the_guest_μB": 1.17, "highest_filled_orbital": {"eV": 0.01, "percent_on_the_guest": 52}, "lowest_empty_orbital": {"eV": 1.03, "percent_on_the_guest": 58}}, "-1": {"no_atom_moved_in_this_functional": true, "nearest_atoms_Å": {"N": [1.88, 1.92, 1.96, 1.98, 2.23, 2.4]}, "guest_off_its_site_Å": 0.1, "largest_move_of_a_host_atom_Å": 0.08, "the_cell's_moment_μB": 2, "moment_on_the_guest_μB": 1.86, "highest_filled_orbital": {"eV": 0.16, "percent_on_the_guest": 52}, "lowest_empty_orbital": {"eV": 1.15, "percent_on_the_guest": 63}}, "-2": {"nearest_atoms_Å": {"N": [2.01, 2.03, 2.03, 2.04, 2.19, 2.24]}, "guest_off_its_site_Å": 0.08, "largest_move_of_a_host_atom_Å": 0.12, "the_cell's_moment_μB": 3, "moment_on_the_guest_μB": 2.55, "highest_filled_orbital": {"eV": 0.59, "percent_on_the_guest": 67}, "lowest_empty_orbital": {"eV": 2.13, "percent_on_the_guest": 0}}}}, "HSE06": {"moments_and_shares": "Hirshfeld's and Voronoi's, in our DFT code", "nearest_atoms_of_the_replaced_atom_Å": {"N": [1.95, 2.03, 2.04, 2.04, 2.23, 2.25]}, "by_charge": {"+1": {"nearest_atoms_Å": {"N": [1.6, 1.71, 1.96, 1.96, 2.48, 2.56]}, "guest_off_its_site_Å": 0.23, "largest_move_of_a_host_atom_Å": 0.26, "the_cell's_moment_μB": 0, "highest_filled_orbital": {"eV": -0.24, "percent_on_the_guest": 0}, "lowest_empty_orbital": {"eV": 1.98, "percent_on_the_guest": 47}}, "0": {"nearest_atoms_Å": {"N": [1.6, 1.99, 2.01, 2.02, 2.16, 2.55]}, "guest_off_its_site_Å": 0.17, "largest_move_of_a_host_atom_Å": 0.25, "the_cell's_moment_μB": 1, "moment_on_the_guest_μB": 1.31, "highest_filled_orbital": {"eV": -0.22, "percent_on_the_guest": 1}, "lowest_empty_orbital": {"eV": 2.17, "percent_on_the_guest": 43}}, "-1": {"nearest_atoms_Å": {"N": [1.88, 1.93, 1.97, 1.99, 2.21, 2.4]}, "guest_off_its_site_Å": 0.1, "largest_move_of_a_host_atom_Å": 0.08, "the_cell's_moment_μB": 2, "moment_on_the_guest_μB": 1.98, "highest_filled_orbital": {"eV": -0.21, "percent_on_the_guest": 4}, "lowest_empty_orbital": {"eV": 2.03, "percent_on_the_guest": 54}}, "-2": {"nearest_atoms_Å": {"N": [2.03, 2.04, 2.05, 2.05, 2.18, 2.24]}, "guest_off_its_site_Å": 0.08, "largest_move_of_a_host_atom_Å": 0.12, "the_cell's_moment_μB": 3, "moment_on_the_guest_μB": 2.75, "highest_filled_orbital": {"eV": -0.03, "percent_on_the_guest": 40}, "lowest_empty_orbital": {"eV": 2.85, "percent_on_the_guest": 0}}}}, "DD-RSH-CAM": {"moments_and_shares": "Hirshfeld's and Voronoi's, in our DFT code", "nearest_atoms_of_the_replaced_atom_Å": {"N": [1.95, 2.03, 2.04, 2.04, 2.23, 2.25]}, "by_charge": {"+1": {"nearest_atoms_Å": {"N": [1.82, 1.92, 2.01, 2.02, 2.22, 2.24]}, "guest_off_its_site_Å": 0.05, "largest_move_of_a_host_atom_Å": 0.31, "the_cell's_moment_μB": 0, "moment_on_the_guest_μB": 2.41, "highest_filled_orbital": {"eV": -0.28, "percent_on_the_guest": 2}, "lowest_empty_orbital": {"eV": 1.27, "percent_on_the_guest": 13}}, "0": {"nearest_atoms_Å": {"N": [1.71, 2.02, 2.02, 2.08, 2.14, 2.4]}, "guest_off_its_site_Å": 0.11, "largest_move_of_a_host_atom_Å": 0.31, "the_cell's_moment_μB": 1, "moment_on_the_guest_μB": 2.29, "highest_filled_orbital": {"eV": -0.23, "percent_on_the_guest": 1}, "lowest_empty_orbital": {"eV": 1.9, "percent_on_the_guest": 13}}, "-1": {"nearest_atoms_Å": {"N": [1.88, 1.93, 1.97, 1.99, 2.21, 2.39]}, "guest_off_its_site_Å": 0.09, "largest_move_of_a_host_atom_Å": 0.08, "the_cell's_moment_μB": 2, "moment_on_the_guest_μB": 2.09, "highest_filled_orbital": {"eV": -0.21, "percent_on_the_guest": 1}, "lowest_empty_orbital": {"eV": 2.2, "percent_on_the_guest": 52}}, "-2": {"nearest_atoms_Å": {"N": [2.03, 2.05, 2.05, 2.05, 2.18, 2.24]}, "guest_off_its_site_Å": 0.08, "largest_move_of_a_host_atom_Å": 0.11, "the_cell's_moment_μB": 3, "moment_on_the_guest_μB": 2.81, "highest_filled_orbital": {"eV": -0.22, "percent_on_the_guest": 1}, "lowest_empty_orbital": {"eV": 2.89, "percent_on_the_guest": 0}}}}}, "structure": {"host": {"relaxed_in": "r²SCAN", "relaxed_by": "our DFT code", "cell": {"a": 3.872, "b": 10.262, "c": 10.298}, "sites": [["Ta", "4c", 0, 0.1966, 0.25], ["Ta", "8f", 0, 0.1334, 0.56], ["N", "4c", 0, 0.763, 0.25], ["N", "8f", 0, 0.047, 0.1187], ["N", "8f", 0, 0.3079, 0.0741]], "starting_structure": "a measured one from the Crystallography Open Database"}, "defect_in_r²SCAN": {"supercell_vectors_Å": [[0.0, -10.262, 0.0], [0.0, 0.0, 10.298], [-9.681, -5.131, 0.0]], "the_16_nearest_atoms_from_the_guest_by_charge_Å": {"+1": [["N", -0.01, -1.48, 0.75], ["N", 0.0, -0.64, -1.63], ["N", 1.79, 0.71, 0.22], ["N", -1.81, 0.72, 0.21], ["N", -0.01, 2.02, -1.37], ["N", -0.01, 1.26, 2.13], ["Ta", -0.01, -2.62, -1.22], ["Ta", -0.02, 0.9, -3.15], ["Ta", -1.88, 1.91, 2.03], ["Ta", 1.88, 1.91, 2.03], ["Ta", 1.88, 2.57, -1.14], ["Ta", -1.9, 2.56, -1.14], ["N", -0.01, -1.66, 3.41], ["Ta", 3.81, 0.16, 0.09], ["Ta", -3.82, 0.17, 0.1], ["Ta", 0.0, -3.22, 2.14]], "0": [["N", 0.0, -1.56, 0.59], ["N", 0.0, -0.69, -1.84], ["N", -1.85, 0.7, 0.03], ["N", 1.88, 0.7, 0.03], ["N", 0.02, 1.14, 1.85], ["N", 0.0, 1.98, -1.51], ["Ta", 0.01, -2.57, -1.41], ["Ta", -1.88, 1.85, 1.83], ["Ta", 1.92, 1.85, 1.83], ["Ta", -0.01, 0.8, -3.24], ["Ta", -1.9, 2.51, -1.31], ["Ta", 1.91, 2.51, -1.31], ["N", 0.01, -1.72, 3.22], ["Ta", 0.02, -3.27, 1.94], ["Ta", -3.82, 0.13, -0.09], ["Ta", 3.83, 0.13, -0.09]], "-1": [["N", 0.01, -0.82, -1.69], ["N", 0.01, -1.78, 0.71], ["N", -1.85, 0.59, 0.25], ["N", 1.87, 0.6, 0.25], ["N", 0.0, 1.82, -1.29], ["N", 0.02, 1.1, 2.13], ["Ta", 0.01, -2.69, -1.07], ["Ta", -0.01, 0.69, -3.08], ["Ta", -1.91, 2.39, -1.11], ["Ta", 1.92, 2.39, -1.11], ["Ta", -1.87, 1.74, 2.05], ["Ta", 1.92, 1.74, 2.04], ["Ta", -3.81, 0.02, 0.11], ["Ta", 3.83, 0.02, 0.11], ["N", -1.92, 3.29, 0.72], ["Ta", 0.02, -3.3, 2.03]], "-2": [["N", 0.01, -1.9, 0.65], ["N", -1.95, 0.53, 0.16], ["N", 1.96, 0.53, 0.16], ["N", 0.0, -0.92, -1.82], ["N", 0.0, 1.73, -1.34], ["N", 0.01, 1.01, 2.0], ["Ta", 0.01, -2.72, -1.14], ["Ta", -1.9, 1.63, 1.94], ["Ta", -0.01, 0.56, -3.13], ["Ta", 1.93, 1.63, 1.94], ["Ta", -1.93, 2.28, -1.19], ["Ta", 1.93, 2.28, -1.19], ["N", -1.95, 3.2, 0.64], ["N", 1.96, 3.2, 0.65], ["Ta", -3.85, -0.07, 0.02], ["Ta", 3.86, -0.07, 0.03]]}}}, "notes": {"on all the methods": ["Charges from +1 to −3 were calculated, in a supercell of 80 atoms whose images lie 10.3 Å apart. There, at one mean-value k-point, away from Γ, VASP relaxed 92 defect structures with PBEsol, and then, with r²SCAN, the best at each charge that the defect held. A relaxation stops, often at its first step in the second functional, once it is predicted to gain under 4 meV more in the first or 8 meV in the second (16 after its first step), and that gain is counted. One that runs out of steps may have up to 50 meV left. The size correction (after Kumagai and Oba) uses a static permittivity of 34 to 57 by axis. Of the structures in PBEsol, 24 began from random distortions on the reported site, at charges of +1, 0, −1 and −2, and one of these came to no usable end. Where PBEsol left other forms near the best there, the lowest few were relaxed in r²SCAN too. Last, three in PBEsol began from the best structure of a nearby charge. That stage found no clearly lower state that is counted. Each of two sites of Ta had its own search through the charges. The numbers here are for the site Ta2, on which the defect costs least in r²SCAN, to within 0.05 eV, at a charge of 0.", "The levels on the other site are only for information, and are from r²SCAN's energies in the first supercell, counted from HSE06's valence-band top. On Ta1 it costs 0.20 eV more in mid-gap, and has (+1/0) at 0.36 eV; (0/−1) at 0.57 eV; (−1/−2) at 1.07 eV.", "Only the nearest neighbours are listed, so longer bonds may be left out.", "An element's sites are numbered in the order in which the structure lists them.", "Every value leaves out spin–orbit coupling, which in r²SCAN hardly changes the host's gap.", "The host was relaxed with its symmetry kept. On a coarser k-mesh that both codes took, VASP's gap with the supercell's PAW files differs from our DFT code's in HSE06 by −0.074 eV (−3.2%), and in DD-RSH-CAM by −0.147 eV (−6.4%). The conduction-band bottom is set by our DFT code's gap, so depths below it from VASP's cells would change by as much against VASP's own.", "DD-RSH-CAM's share of exact exchange comes from the electronic permittivity in r²SCAN, and wasn't made self-consistent. Fitted to the screening in the random-phase approximation on r²SCAN's bands, its inverse range is 1.43 Å⁻¹.", "The search can still miss a lower structure. In 91 settled defects of a random sample, twelve further random starting structures at each charge that they held lowered the least energy at some Fermi level by over 0.1 eV in 11, in r²SCAN's first supercell. The median of those falls was 0.4 eV (17% of the gap), and the largest 1.9 eV. Counting unstable charges too, 27 of 424 states fell by over 0.1 eV. This record's values include no such further random structures.", "To scale any error here, 0.1 eV is 4.4% of this crystal's gap in HSE06. The tests and other runs of ours that the methods' notes cite mostly used earlier builds of the programs."], "on r²SCAN": ["Aligned by the mean electrostatic potential, HSE06's valence-band top lies 0.42 eV below r²SCAN's, and its conduction-band bottom 0.26 eV above r²SCAN's, whose gap is 1.58 eV with the supercell's settings. Unless it is said below, a deep level stays put while those edges move, so its depth changes by that edge's shift.", "With r²SCAN, VASP also relaxed the states that are stable or nearly so in a larger supercell, of 160 atoms whose images lie 12.9 Å apart, and corrected them likewise. That changed their energies by +0.01 eV at +1, −0.03 eV at 0, +0.01 eV at −1 and +0.04 eV at −2. The results include those changes, while the structures and the relaxation that follows a capture are the first cell's. Any other charge takes the change of the nearest one that was repeated. Counting from the valence-band top, the first cell alone gave (+1/0) at 0.82 eV; (0/−1) at 0.95 eV; (−1/−2) at 1.26 eV.", "At a charge of +1, it has 5 N at 1.66 to 2.44 Å, where Ta had 6 N at 1.95 to 2.26 Å (of which 1 N is now 2.47 Å away). At a charge of 0, with one unpaired electron and 77% of the atoms' spin on one Cr, it has 5 N at 1.67 to 2.18 Å, where Ta had 6 N at 1.95 to 2.26 Å (of which 1 N is now 2.49 Å away). At a charge of −1, with two unpaired electrons and 86% of the atoms' spin on one Cr, it has 6 N at 1.88 to 2.40 Å, where Ta had 6 N at 1.95 to 2.26 Å. At a charge of −2, with three unpaired electrons and 90% of the atoms' spin on one Cr, it has 6 N at 2.01 to 2.24 Å, where Ta had 6 N at 1.95 to 2.26 Å.", "By these energies the crystal can't form from N₂ at 1000 K and 1 bar (−1.03 eV for N), so the growth that needs the least of that gas is taken, whether or not it is the best.", "The atoms then move, by 3.5 amu^½ Å in mass-weighted distance, and give 0.80 eV to phonons, so the emission peaks at 0.49 eV. Of that relaxation, 0.16 eV is the correction for the cell's size, mostly for the ions' polarisation beyond it. The motion and its forces are only those within the cell. By the forces that set off that motion, the phonons' mean energy is 68 meV, and so the Huang–Rhys factor is 12. That makes the band 0.55 eV wide at half its height in the cold, and 0.59 eV at 300 K. The two states' parabolas cross 0.07 eV up, which is the classical barrier to capture without light. Any error in HSE06's gap passes into these energies. Stiff modes rule the phonons' mean energy, so the Huang–Rhys factor is a lower bound. This isn't the light of a transition within Cr's own d or f shells, which wasn't calculated. By these energies so much of what the capture frees goes to phonons that it would hardly give light, so its peak and width are only for information. In our tests of an earlier version of this method in GaN, emission peaks were 0.15 to 0.9 eV too low, or 4 to 26% of its gap.", "Where Cr has a partly filled d or f shell, its levels are less sure, since r²SCAN misplaces such a shell.", "No formation energy is given at a charge of −3, where the spin that lay lowest in PBEsol had some of its charge in a band, so that the one that was kept may be an excited state.", "The charge 0 is stable by only 0.11 eV, which is within this method's error, so it may not be stable at all.", "The chemical potentials rest on energies at 0 K in r²SCAN, by our DFT code, of the elements, the host and any competing phases, each relaxed within its symmetry and searched for lower magnetic states in small cells. Those phases were picked from lists of known and predicted crystals by earlier calculations and learned potentials' estimates, so one may have been missed. Unmeasured cells that seem to be only the host with a little of the guest weren't counted.", "The potentials depend on a compound of which our lists have no measured structure. If it isn't really so stable, the defect would usually cost less."], "on HSE06": ["Our DFT code then relaxed the perfect cell and seven of the defect's structures in HSE06, on the same lattice. The perfect cell's atoms moved by up to 0.01 Å, which gained 0.03 eV, and the defect's structures were given the same moves beforehand. The valence-band top and the gap of 2.27 eV are HSE06's by our DFT code for the crystal's own cell, whose atoms were relaxed likewise, but on a k-mesh and with its symmetry kept. That hardly changed the gap.", "At each structure's end our DFT code searched for a lower electronic state, with the net spin free. The atoms were held in that search, so it can miss a state that is lower only once they have moved. At a charge of −3 it found a state 1.10 eV lower, with a net moment of 4.0 μB, which isn't counted, since a carrier is in a band or a wide orbital there, which gains too much by exchange with itself in so small a cell.", "At a charge of +1 the defect was also relaxed from the structure and spin that it has in DD-RSH-CAM, which gave no clearly lower state that it holds tightly.", "With r²SCAN, VASP also relaxed the states that are stable or nearly so in a larger supercell, of 160 atoms whose images lie 12.9 Å apart, and corrected them likewise. That changed their energies by +0.01 eV at +1, −0.03 eV at 0, +0.01 eV at −1 and +0.04 eV at −2. HSE06 wasn't run in that cell, and its energies at those charges are given the same changes. Any other charge takes the change of the nearest one that was repeated.", "As the Fermi level rises through the gap, the defect's charge goes from +1 to 0, then −1, then −2. (+1/0) lies 0.37 eV above the valence-band top and 1.90 eV below the conduction-band bottom. (0/−1) lies 0.69 eV above the valence-band top and 1.58 eV below the conduction-band bottom. (−1/−2) lies 1.00 eV above the valence-band top and 1.27 eV below the conduction-band bottom.", "Counting from the valence-band top, the study from r²SCAN's energies, in the same gap, has (+1/0) at 0.77 eV; (0/−1) at 0.99 eV; (−1/−2) at 1.29 eV.", "At a charge of +1, it has 4 N at 1.60 to 1.96 Å, where Ta had 6 N at 1.95 to 2.25 Å (of which 2 N are now 2.48 to 2.56 Å away). At a charge of 0, with one unpaired electron and 76% of the atoms' spin on one Cr, it has 5 N at 1.60 to 2.16 Å, where Ta had 6 N at 1.95 to 2.25 Å (of which 1 N is now 2.55 Å away). At a charge of −1, with two unpaired electrons and 90% of the atoms' spin on one Cr, it has 6 N at 1.88 to 2.40 Å, where Ta had 6 N at 1.95 to 2.25 Å. At a charge of −2, with three unpaired electrons and 92% of the atoms' spin on one Cr, it has 6 N at 2.03 to 2.24 Å, where Ta had 6 N at 1.95 to 2.25 Å.", "The defect's own relaxation in HSE06 gained 0.09 eV at +1, 0.08 eV at 0, 0.02 eV at −1, 0.02 eV at −2 and 0.20 eV at −3.", "At a charge of −1 the defect can capture an electron from the conduction-band bottom, which frees 1.27 eV. The atoms then move, by 2.1 amu^½ Å in mass-weighted distance, and give 0.73 eV to phonons, so the emission peaks at 0.54 eV. Of that relaxation, 0.19 eV is the correction for the cell's size, mostly for the ions' polarisation beyond it. The motion and its forces are only those within the cell. By the forces that set off that motion, the phonons' mean energy is 73 meV, and so the Huang–Rhys factor is 10. That makes the band 0.55 eV wide at half its height in the cold, and 0.58 eV at 300 K. The two states' parabolas cross 0.10 eV up, which is the classical barrier to capture without light. Any error in HSE06's gap passes into these energies. Stiff modes rule the phonons' mean energy, so the Huang–Rhys factor is a lower bound. This isn't the light of a transition within Cr's own d or f shells, which wasn't calculated. By these energies so much of what the capture frees goes to phonons that it would hardly give light, so its peak and width are only for information. This hybrid's light, as it's calculated here, wasn't checked against measurement.", "Where Cr has a partly filled d or f shell, its levels are less sure, since its starting structures and spins come from semilocal functionals, and a hybrid too can misplace such a shell."], "on DD-RSH-CAM": ["Our DFT code then relaxed the perfect cell and seven of the defect's structures in DD-RSH-CAM, on the same lattice. The perfect cell's atoms moved by up to 0.01 Å, which gained 0.04 eV, and the defect's structures were given the same moves beforehand. The valence-band top and the gap of 2.31 eV are DD-RSH-CAM's by our DFT code for the crystal's own cell, whose atoms were relaxed likewise, but on a k-mesh and with its symmetry kept. That widened the gap by 0.01 eV. DD-RSH-CAM's share of exact exchange falls from 100% at short range to 11% at long range, which is the inverse of the crystal's electronic permittivity, and is half way between at 0.3 Å. Where a band edge is made of d levels whose shell isn't full, DD-RSH-CAM's gap can be far too wide: by 1 to 3 eV in the monoxides from MnO to NiO (Liu et al., 2020, J. Phys.: Condens. Matter 32, 015502). In our tests it is 0.7 eV too wide in TiO₂, whose shell is empty, and in LiCoO₂, whose cobalt has no moment, it is 6.5 eV where HSE06 gives 4.2.", "At each structure's end our DFT code searched for a lower electronic state, with the net spin free. The atoms were held in that search, so it can miss a state that is lower only once they have moved. At a charge of +1 the state that counts is that search's, with opposed moments and no net spin, and lies 0.51 eV below the state with no net spin from which the search began, which is part of its gain on relaxing. At a charge of −3 it found a state 2.00 eV lower, with a net moment of 2.0 μB, which isn't counted, since a carrier is in a band or a wide orbital there, which gains too much by exchange with itself in so small a cell.", "At a charge of +1 the defect was also relaxed from the structure and spin that it has in HSE06, which gave no clearly lower state that it holds tightly.", "With r²SCAN, VASP also relaxed the states that are stable or nearly so in a larger supercell, of 160 atoms whose images lie 12.9 Å apart, and corrected them likewise. That changed their energies by +0.01 eV at +1, −0.03 eV at 0, +0.01 eV at −1 and +0.04 eV at −2. DD-RSH-CAM wasn't run in that cell, and its energies at those charges are given the same changes. Any other charge takes the change of the nearest one that was repeated.", "As the Fermi level rises through the gap, the defect's charge goes from +1 to 0, then −1, then −2. (+1/0) lies 0.19 eV above the valence-band top and 2.12 eV below the conduction-band bottom. (0/−1) lies 0.44 eV above the valence-band top and 1.87 eV below the conduction-band bottom. (−1/−2) lies 0.60 eV above the valence-band top and 1.71 eV below the conduction-band bottom.", "Counting from the valence-band top, the study from r²SCAN's energies, in HSE06's gap of 2.3 eV, has (+1/0) at 0.77 eV; (0/−1) at 0.99 eV; (−1/−2) at 1.29 eV.", "At a charge of +1, it has 6 N at 1.82 to 2.24 Å, where Ta had 6 N at 1.94 to 2.25 Å. At a charge of 0, with one unpaired electron and 89% of the atoms' spin on one Cr and one N, it has 6 N at 1.71 to 2.40 Å, where Ta had 6 N at 1.94 to 2.25 Å. At a charge of −1, with two unpaired electrons and 88% of the atoms' spin on one Cr, it has 6 N at 1.88 to 2.39 Å, where Ta had 6 N at 1.94 to 2.25 Å. At a charge of −2, with three unpaired electrons and 93% of the atoms' spin on one Cr, it has 6 N at 2.03 to 2.24 Å, where Ta had 6 N at 1.94 to 2.25 Å.", "The defect's own relaxation in DD-RSH-CAM gained 0.63 eV at +1, 0.21 eV at 0, 0.02 eV at −1, 0.03 eV at −2 and 0.38 eV at −3.", "At a charge of −1 the defect can capture an electron from the conduction-band bottom, which frees 1.71 eV. The atoms then move, by 2.1 amu^½ Å in mass-weighted distance, and give 0.79 eV to phonons, so the emission peaks at 0.92 eV. Of that relaxation, 0.20 eV is the correction for the cell's size, mostly for the ions' polarisation beyond it. The motion and its forces are only those within the cell. By the forces that set off that motion, the phonons' mean energy is 76 meV, and so the Huang–Rhys factor is 10. That makes the band 0.58 eV wide at half its height in the cold, and 0.61 eV at 300 K. The two states' parabolas cross 0.27 eV up, which is the classical barrier to capture without light. Any error in DD-RSH-CAM's gap passes into these energies. Stiff modes rule the phonons' mean energy, so the Huang–Rhys factor is a lower bound. This isn't the light of a transition within Cr's own d or f shells, which wasn't calculated. This hybrid's light, as it's calculated here, wasn't checked against measurement.", "Where Cr has a partly filled d or f shell, its levels are less sure, since its starting structures and spins come from semilocal functionals, and a hybrid too can misplace such a shell.", "The charge −1 is stable by only 0.08 eV, which is within this method's error, so it may not be stable at all.", "The search can miss holes that are trapped on separate anions, and the hybrid was given a further start for them only where its notes say so, on one choice of atoms. So a state with several holes may lie lower than any here, by some tenths of an eV or more, which would move or add levels on the valence band's side."]}, "run_times": ["HSE06 single point, with a search for lower states, in our DFT code, 2 runs (80 atoms): 618 to 620 s each on 8 vCPUs (AMD EPYC).", "HSE06 relaxation, with a search for lower states, in our DFT code, 8 runs (80 atoms): 414 to 5,009 s each on 8 vCPUs (AMD EPYC, Intel Xeon).", "HSE06 band edges of the host in our DFT code (16 atoms): 33 s on 16 vCPUs (AMD EPYC).", "HSE06 relaxation of the host's own cell in our DFT code (16 atoms): 104 s on 8 vCPUs (AMD EPYC).", "HSE06 band edges of the host in our DFT code (16 atoms): 78 s on 8 vCPUs (AMD EPYC).", "DD-RSH-CAM single point, with a search for lower states, in our DFT code, 2 runs (80 atoms): 937 to 1,198 s each on 8 vCPUs (AMD EPYC).", "DD-RSH-CAM relaxation, with a search for lower states, in our DFT code, 8 runs (80 atoms): 778 to 16,917 s each on 8 vCPUs (AMD EPYC, Intel Xeon).", "DD-RSH-CAM band edges of the host in our DFT code (16 atoms): 43 s on 16 vCPUs (AMD EPYC).", "DD-RSH-CAM relaxation of the host's own cell in our DFT code (16 atoms): 138 s on 8 vCPUs (AMD EPYC).", "DD-RSH-CAM band edges of the host in our DFT code (16 atoms): 245 s on 8 vCPUs (Intel Xeon).", "HSE06 single point of a reference in our DFT code, 2 runs (1 to 2 atoms): 34 to 151 s each on 8 vCPUs (AMD EPYC, Intel Xeon).", "r²SCAN single point, with a search for lower states, in our DFT code, 5 runs (80 atoms): 58 to 329 s each on 8 vCPUs (AMD EPYC, Intel Xeon).", "r²SCAN single point of a reference in our DFT code, 2 runs (1 to 2 atoms): 5 to 21 s each on 8 vCPUs (AMD EPYC, Intel Xeon).", "G₀W₀ of the host in our DFT code (16 atoms): 69 s on 16 vCPUs (Intel Xeon).", "G₀W₀ of a doped supercell in our DFT code (80 atoms): 198 s on 16 vCPUs (Intel Xeon)."]}